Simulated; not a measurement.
{"series": "Wet etching by HF, with 6 further water molecules: M(OH)₂(H₂O)–AsH₂", "what_changes": "the element M", "about": "These values are gathered from the members' own records, and the series may have further members that aren't given here. A pair of members is compared in the methods that have both. The methods disagree on it if two put it in opposite orders, each by more than any stated margin, and it's otherwise too close to tell if one is within that margin. Signs are counted likewise. A percentage is null where the mean size is within the margin. Agreement between methods doesn't show that they're right.", "quantities": [{"quantity": "the free-energy barrier at 25 °C, in kJ/mol, as the largest rise from the separate reactants, their complex or an intermediate", "methods_and_checks": ["Each cluster is a free molecule, whose name gives the bond that breaks after a dash, or as atoms 1 and 2 of its SMILES, and one step's rate isn't a film's etch rate. The functionals' values are def2-TZVPD single points by PySCF 2.15.1, in SMD water unless another continuum is named, on B3LYP-D4's structures, which a learned potential proposed, and with B3LYP-D4's vibrations. Any CCSD(T) is Psi4 1.11's DLPNO, with MP2's correction to the basis limit and ωB97M-V's solvation. The separate reactants are the cluster alone, and the etchant with its waters, each at 1 mol/L but for water, which is pure. Every method's barrier is along the path whose top is the lowest found by ωB97M-V, though it may start from a minimum beside that path, and every method's highest free energy is on that same path, which needn't be the lowest by the other methods. These calculations missed their check against measurements. ωB97M-V's barriers are 13 kJ/mol (17%) off on average for molecules in water, and order 49 of 53 clearly different pairs rightly, but its differences are about as far off as the measured ones are large. Against films' etch rates it's 27 kJ/mol (30%) off for Si, Ge and their compounds, and 44 (54%) too low for metals' oxides. It orders only 24 of 35 clear pairs of films rightly, and wrongly makes nitride faster than silica in dilute HF, and Ge slower than Si in H₂O₂.", "A metal starts with at most four neighbours here, fewer than it has in many solids, and so may react far more easily than its film. Its levels include its uptake of water, which is taken to be fast, so they aren't like for like with a nonmetal's. It can take up only the case's own few waters, which it shares with any second metal, so it may still have too few."], "members": [{"member": "Ga(OH)₂(H₂O)–AsH₂", "note": "Binding first.", "ωB97M-V": 74.5, "PBE0-D3(BJ)": 68.3, "r²SCAN-D4": 65.8, "LC-ωPBE-D3(BJ)": 58.3, "ωB97M-V in C-PCM": 92.9}, {"member": "In(OH)₂(H₂O)–AsH₂", "note": "Binding first.", "ωB97M-V": 92.3, "PBE0-D3(BJ)": 84.7, "r²SCAN-D4": 84.9, "LC-ωPBE-D3(BJ)": 72.8, "ωB97M-V in C-PCM": 114.5}], "agreement": {"margin": 4.0, "all methods": {"on_each_member's_sign": {"agree": 2, "disagree": 0}, "on_each_pair's_order": {"agree": 1, "disagree": 0}}, "PBE0-D3(BJ) against ωB97M-V": {"on_each_member's_sign": {"agree": 2, "disagree": 0}, "on_each_pair's_order": {"agree": 1, "disagree": 0}, "mean_difference": -6.9, "mean_absolute_difference_as_percent_of_the_mean_size": 8.3, "mean_absolute_difference_in_changes_between_members_as_percent_of_their_mean_size": 7.9}, "r²SCAN-D4 against ωB97M-V": {"on_each_member's_sign": {"agree": 2, "disagree": 0}, "on_each_pair's_order": {"agree": 1, "disagree": 0}, "mean_difference": -8.05, "mean_absolute_difference_as_percent_of_the_mean_size": 9.7, "mean_absolute_difference_in_changes_between_members_as_percent_of_their_mean_size": 7.3}, "LC-ωPBE-D3(BJ) against ωB97M-V": {"on_each_member's_sign": {"agree": 2, "disagree": 0}, "on_each_pair's_order": {"agree": 1, "disagree": 0}, "mean_difference": -17.9, "mean_absolute_difference_as_percent_of_the_mean_size": 21.4, "mean_absolute_difference_in_changes_between_members_as_percent_of_their_mean_size": 18.5}, "ωB97M-V in C-PCM against ωB97M-V": {"on_each_member's_sign": {"agree": 2, "disagree": 0}, "on_each_pair's_order": {"agree": 1, "disagree": 0}, "mean_difference": 20.3, "mean_absolute_difference_as_percent_of_the_mean_size": 24.3, "mean_absolute_difference_in_changes_between_members_as_percent_of_their_mean_size": 21.3}}}, {"quantity": "the path's highest free energy above the separate reactants at 25 °C, in kJ/mol", "methods_and_checks": ["Each cluster is a free molecule, whose name gives the bond that breaks after a dash, or as atoms 1 and 2 of its SMILES, and one step's rate isn't a film's etch rate. The functionals' values are def2-TZVPD single points by PySCF 2.15.1, in SMD water unless another continuum is named, on B3LYP-D4's structures, which a learned potential proposed, and with B3LYP-D4's vibrations. Any CCSD(T) is Psi4 1.11's DLPNO, with MP2's correction to the basis limit and ωB97M-V's solvation. The separate reactants are the cluster alone, and the etchant with its waters, each at 1 mol/L but for water, which is pure. Every method's barrier is along the path whose top is the lowest found by ωB97M-V, though it may start from a minimum beside that path, and every method's highest free energy is on that same path, which needn't be the lowest by the other methods. These calculations missed their check against measurements. ωB97M-V's barriers are 13 kJ/mol (17%) off on average for molecules in water, and order 49 of 53 clearly different pairs rightly, but its differences are about as far off as the measured ones are large. Against films' etch rates it's 27 kJ/mol (30%) off for Si, Ge and their compounds, and 44 (54%) too low for metals' oxides. It orders only 24 of 35 clear pairs of films rightly, and wrongly makes nitride faster than silica in dilute HF, and Ge slower than Si in H₂O₂.", "A metal starts with at most four neighbours here, fewer than it has in many solids, and so may react far more easily than its film. Its levels include its uptake of water, which is taken to be fast, so they aren't like for like with a nonmetal's. It can take up only the case's own few waters, which it shares with any second metal, so it may still have too few."], "members": [{"member": "Ga(OH)₂(H₂O)–AsH₂", "ωB97M-V": 45.7, "PBE0-D3(BJ)": 34.8, "r²SCAN-D4": 29.3, "LC-ωPBE-D3(BJ)": 34.1, "ωB97M-V in C-PCM": 55.6}, {"member": "In(OH)₂(H₂O)–AsH₂", "ωB97M-V": 51.7, "PBE0-D3(BJ)": 48.1, "r²SCAN-D4": 38.0, "LC-ωPBE-D3(BJ)": 37.6, "ωB97M-V in C-PCM": 57.5}], "agreement": {"margin": 4.0, "all methods": {"on_each_member's_sign": {"agree": 2, "disagree": 0}, "on_each_pair's_order": {"agree": 0, "disagree": 0, "too_close_to_tell": 1}}, "PBE0-D3(BJ) against ωB97M-V": {"on_each_member's_sign": {"agree": 2, "disagree": 0}, "on_each_pair's_order": {"agree": 1, "disagree": 0}, "mean_difference": -7.25, "mean_absolute_difference_as_percent_of_the_mean_size": 14.9, "mean_absolute_difference_in_changes_between_members_as_percent_of_their_mean_size": 121.7}, "r²SCAN-D4 against ωB97M-V": {"on_each_member's_sign": {"agree": 2, "disagree": 0}, "on_each_pair's_order": {"agree": 1, "disagree": 0}, "mean_difference": -15.1, "mean_absolute_difference_as_percent_of_the_mean_size": 30.9, "mean_absolute_difference_in_changes_between_members_as_percent_of_their_mean_size": 45.0}, "LC-ωPBE-D3(BJ) against ωB97M-V": {"on_each_member's_sign": {"agree": 2, "disagree": 0}, "on_each_pair's_order": {"agree": 0, "disagree": 0, "too_close_to_tell": 1}, "mean_difference": -12.9, "mean_absolute_difference_as_percent_of_the_mean_size": 26.4, "mean_absolute_difference_in_changes_between_members_as_percent_of_their_mean_size": 41.7}, "ωB97M-V in C-PCM against ωB97M-V": {"on_each_member's_sign": {"agree": 2, "disagree": 0}, "on_each_pair's_order": {"agree": 0, "disagree": 0, "too_close_to_tell": 1}, "mean_difference": 7.85, "mean_absolute_difference_as_percent_of_the_mean_size": 16.1, "mean_absolute_difference_in_changes_between_members_as_percent_of_their_mean_size": 68.3}}}, {"quantity": "the free energy of the whole reaction with the neutral reagent, between separate molecules with no explicit water at 25 °C, in kJ/mol", "methods_and_checks": ["Each cluster is a free molecule, whose name gives the bond that breaks after a dash, or as atoms 1 and 2 of its SMILES, and one step's rate isn't a film's etch rate. The functionals' values are def2-TZVPD single points by PySCF 2.15.1, in SMD water unless another continuum is named, on B3LYP-D4's structures, which a learned potential proposed, and with B3LYP-D4's vibrations. Any CCSD(T) is Psi4 1.11's DLPNO, with MP2's correction to the basis limit and ωB97M-V's solvation. The separate reactants are the cluster alone, and the etchant with its waters, each at 1 mol/L but for water, which is pure.", "Against eight measured equilibria, ωB97M-V's net reactions are 28 kJ/mol (109%) too favourable for the four in which HF replaces a borate's OH, and 6 (47%) off on average for the rest.", "Against the NBS tables (Wagman et al., J. Phys. Chem. Ref. Data 11, Suppl. 2, 1982), ωB97M-V in SMD hydrates a lone HF 14 kJ/mol (43%) too weakly, and a water 4 kJ/mol (16%) too strongly, which by itself makes the side with HF too high."], "members": [{"member": "Ga(OH)₂(H₂O)–AsH₂", "ωB97M-V": -44.9, "PBE0-D3(BJ)": -34.4, "r²SCAN-D4": -46.0, "LC-ωPBE-D3(BJ)": -45.8, "CCSD(T)": -40.4, "ωB97M-V in C-PCM": -43.2}, {"member": "In(OH)₂(H₂O)–AsH₂", "ωB97M-V": -2.2, "PBE0-D3(BJ)": 9.6, "r²SCAN-D4": -1.9, "LC-ωPBE-D3(BJ)": -8.7, "CCSD(T)": 0.4, "ωB97M-V in C-PCM": 1.5}], "agreement": {"margin": 4.0, "all methods": {"on_each_member's_sign": {"agree": 1, "disagree": 1}, "on_each_pair's_order": {"agree": 1, "disagree": 0}}, "PBE0-D3(BJ) against ωB97M-V": {"on_each_member's_sign": {"agree": 1, "disagree": 0, "too_close_to_tell": 1}, "on_each_pair's_order": {"agree": 1, "disagree": 0}, "mean_difference": 11.2, "mean_absolute_difference_as_percent_of_the_mean_size": 47.3, "mean_absolute_difference_in_changes_between_members_as_percent_of_their_mean_size": 3.0}, "r²SCAN-D4 against ωB97M-V": {"on_each_member's_sign": {"agree": 1, "disagree": 0, "too_close_to_tell": 1}, "on_each_pair's_order": {"agree": 1, "disagree": 0}, "mean_difference": -0.4, "mean_absolute_difference_as_percent_of_the_mean_size": 3.0, "mean_absolute_difference_in_changes_between_members_as_percent_of_their_mean_size": 3.3}, "LC-ωPBE-D3(BJ) against ωB97M-V": {"on_each_member's_sign": {"agree": 1, "disagree": 0, "too_close_to_tell": 1}, "on_each_pair's_order": {"agree": 1, "disagree": 0}, "mean_difference": -3.7, "mean_absolute_difference_as_percent_of_the_mean_size": 15.7, "mean_absolute_difference_in_changes_between_members_as_percent_of_their_mean_size": 13.1}, "CCSD(T) against ωB97M-V": {"on_each_member's_sign": {"agree": 1, "disagree": 0, "too_close_to_tell": 1}, "on_each_pair's_order": {"agree": 1, "disagree": 0}, "mean_difference": 3.55, "mean_absolute_difference_as_percent_of_the_mean_size": 15.1, "mean_absolute_difference_in_changes_between_members_as_percent_of_their_mean_size": 4.4}, "ωB97M-V in C-PCM against ωB97M-V": {"on_each_member's_sign": {"agree": 1, "disagree": 0, "too_close_to_tell": 1}, "on_each_pair's_order": {"agree": 1, "disagree": 0}, "mean_difference": 2.7, "mean_absolute_difference_as_percent_of_the_mean_size": 11.5, "mean_absolute_difference_in_changes_between_members_as_percent_of_their_mean_size": 4.7}}}]}